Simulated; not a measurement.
{"formula": "TaNb3Ru2", "space_group": "Cmmm", "property": "electric field gradients and quadrupole couplings", "method": {"name": "r²SCAN", "program": "dft", "known_error": "In our tests on 74 crystals, 83 quadrupole couplings of various elements lay typically 10% from the measured ones, and within 25% four times in five, though small ones can be far off."}, "notes": ["The gradients are for atoms at rest. Vzz is the tensor's principal value of largest size. A coupling is the size of eQVzz/h, for the isotope's tabulated quadrupole moment Q (Stone, IAEA, INDC(NDS)-0833, 2021). A site's number counts its element's sites in the structure's order.", "Spin–orbit coupling is left out, which can move the gradients at and beside Ta. In our tests it moved some heavy elements' by next to nothing, and Bi's in Bi₂Se₃ by over half."], "caution": "Some of these results are doubtful; see the notes after them.", "structure": {"cell": {"a": 4.526, "b": 13.673, "c": 3.184}, "sites": [["Ta", "2a", 0, 0, 0], ["Nb", "2c", 0.5, 0, 0.5], ["Nb", "4j", 0, 0.1681, 0.5], ["Ru", "4i", 0, 0.3306, 0]], "relaxed_in": "r²SCAN", "starting_structure": "a calculated one from the Alexandria database"}, "values": {"sites": {"Ta": {"Vzz_1e21_V_per_m2": -21.7, "asymmetry": 0.27, "isotope": "181Ta", "quadrupole_coupling_size_MHz": 1663, "highest_NQR_line_MHz": 354}, "Nb1": {"Vzz_1e21_V_per_m2": 0.76, "asymmetry": 0.98, "isotope": "93Nb", "quadrupole_coupling_size_MHz": 5.89, "highest_NQR_line_MHz": 0.899}, "Nb2": {"Vzz_1e21_V_per_m2": 1.53, "asymmetry": 0.85, "Vzz_axis": "along a", "isotope": "93Nb", "quadrupole_coupling_size_MHz": 11.8, "highest_NQR_line_MHz": 1.85}, "Ru": {"Vzz_1e21_V_per_m2": 4.42, "asymmetry": 0.17, "isotope": "101Ru", "quadrupole_coupling_size_MHz": 49.2, "highest_NQR_line_MHz": 14.7}}}, "ground_state": {"method": "r²SCAN", "program": "dft", "energy_above_hull_meV_per_atom": 62, "magnetic_order": "none"}, "notes_on_the_results": {"notes": ["At Nb1, a coarser mesh of k-points changes the gradient by 15%.", "At Nb2, a coarser mesh of k-points changes the gradient by 8%.", "By Löwdin's projections, Nb1's d orbitals hold 4.26 electrons, and dxy + dx²−y² − (dxz + dyz)/2 − dz² is +0.31, with z along the axis of Vzz; Nb2's d orbitals hold 4.17 electrons, and dxy + dx²−y² − (dxz + dyz)/2 − dz² is +0.15, with z along the axis of Vzz. These counts move charge from anions to cations, so they compare only between sites with like neighbours, and to about 0.03 electron. A positive imbalance makes Vzz more positive, but uneven p orbitals, which aren't counted, often outweigh it.", "At Ta and Ru, a coarser mesh of k-points may change the gradient by up to a quarter, or by 0.04 × 10²¹ V/m² where it is small.", "Where the asymmetry is near 1, Vzz's sign and axis say little."]}, "run_times": {"this_property": ["r²SCAN single point with electric field gradients (6 atoms, 3,888 k-points): 18 s on 16 vCPUs (AMD EPYC).", "r²SCAN single point with electric field gradients (6 atoms, 1,920 k-points): 27 s on 4 vCPUs (AMD EPYC).", "r²SCAN single point (6 atoms, 936 k-points): 21 s on 4 vCPUs (AMD EPYC).", "Together these used 8.0 vCPU-minutes."]}}